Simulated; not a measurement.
{"formula": "Sc2RhPd", "space_group": "P4/mmm", "property": "electric field gradients and quadrupole couplings", "method": {"name": "r²SCAN", "program": "our DFT code", "known_error": "In our tests on 74 crystals, 83 quadrupole couplings of various elements lay typically 10% from the measured ones, and within 25% four times in five, though small ones can be far off."}, "notes": ["The gradients are for atoms at rest. Vzz is the tensor's principal value of largest size. A coupling is the size of eQVzz/h, for the isotope's tabulated quadrupole moment Q (Stone, IAEA, INDC(NDS)-0833, 2021).", "The gradient at Pd is what is left of large parts that cancel. In our repeats of gradients over 0.3 × 10²¹ V/m² that passed our other checks, our DFT code's and VASP's sizes differed by over a quarter at 3 of 36 sites of Pd and 12 of 55 of Pt."], "caution": "Some of these results are doubtful; see the notes after them.", "structure": {"cell": {"a": 3.212, "c": 6.671}, "sites": [["Sc", "2g", 0, 0, 0.2433], ["Rh", "1c", 0.5, 0.5, 0], ["Pd", "1d", 0.5, 0.5, 0.5]], "relaxed_in": "r²SCAN", "starting_structure": "a calculated one from the Alexandria database"}, "values": {"sites": {"Sc": {"Vzz_1e21_V_per_m2": -0.59, "asymmetry": 0.0, "Vzz_axis": "along c", "isotope": "45Sc", "quadrupole_coupling_size_MHz": 3.13, "highest_NQR_line_MHz": 0.67}, "Rh": {"Vzz_1e21_V_per_m2": 1.55, "asymmetry": 0.0}, "Pd": {"Vzz_1e21_V_per_m2": 0.26, "asymmetry": 0.0, "isotope": "105Pd", "quadrupole_coupling_size_MHz": 4.16, "highest_NQR_line_MHz": 1.25}}}, "ground_state": {"method": "r²SCAN", "program": "our DFT code", "energy_above_hull_meV_per_atom": 6, "magnetic_order": "none"}, "notes_on_the_results": {"notes": ["At Rh and Pd, a coarser mesh of k-points may change the gradient by up to a quarter, or by 0.04 × 10²¹ V/m² where it is small.", "The remaining notes are on the crystal's structure and ground state.", "Learned potentials relaxed some other structures of this formula and put them higher, and DFT didn't calculate them, so one may still be lower."]}, "run_times": {"this_property": ["Our DFT code, r²SCAN single point with electric field gradients (4 atoms, 14,872 k-points): 14 s on 16 vCPUs (AMD EPYC).", "Our DFT code, r²SCAN single point with electric field gradients (4 atoms, 5,776 k-points): 23 s on 4 vCPUs (AMD EPYC).", "Together these used 5.3 vCPU-minutes."]}}